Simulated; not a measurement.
{"formula": "LiAg3HfTe4", "space_group": "P-43m", "property": "relaxed structure and formation energy", "method": {"name": "r²SCAN+rVV10", "program": "dft"}, "notes": ["A learned potential took the relaxation's first steps, and DFT finished it. No distortion of lower symmetry was looked for, except any that an order of spins or orbitals brings, so the crystal may be unstable against one.", "The values with spin–orbit coupling rest on a further run, with no atom moved. All the others leave it out.", "The hull is built from a list of measured and predicted phases of these elements, in the same method. Most of those were relaxed by a learned potential and then loosely by DFT, which in a few left the potential's cell as it was.", "In our tests the cohesive energies of 22 transition metals missed by 0.4 eV per atom on average, and a compound carries its elements' errors in proportion.", "The formation energy is relative to bcc Li, fcc Ag, hcp Hf and trigonal Te.", "Our list of phases has no other structure of this formula, so none was compared.", "r²SCAN+rVV10 puts Cu's and Ag's filled d levels too high, so such a compound's gap is typically 0.6 to 1.1 eV too narrow, and can close.", "With spin–orbit coupling a gap in r²SCAN+rVV10 is usually too narrow, so it needn't be nearer the real one than the gap without."], "structure": {"cell": {"a": 6.44}, "sites": [["Li", "1a", 0, 0, 0], ["Ag", "3c", 0, 0.5, 0.5], ["Hf", "1b", 0.5, 0.5, 0.5], ["Te", "4e", 0.2525, 0.2525, 0.2525]], "relaxed_in": "r²SCAN+rVV10", "before_relaxation": {"source": "a calculated one from the Open Quantum Materials Database", "space_group": "P-43m", "cell": {"a": 6.51}, "sites": [["Li", "1a", 0, 0, 0], ["Ag", "3c", 0, 0.5, 0.5], ["Hf", "1b", 0.5, 0.5, 0.5], ["Te", "4e", 0.2534, 0.2534, 0.2534]]}}, "values": {"formation_energy_eV_per_atom": -0.527, "energy_above_hull_meV_per_atom": 37, "cohesive_energy_eV_per_atom": 3.62, "band_gap_eV": 1.87, "gap_is_direct": false, "least_direct_gap_eV": 2.23, "density_g_per_cm3": 6.34, "volume_Å3_per_atom": 29.68, "magnetic_order": "none", "formation_energy_with_spin_orbit_eV_per_atom": -0.521, "band_gap_with_spin_orbit_eV": 1.74, "least_direct_gap_with_spin_orbit_eV": 2.12, "dimensions_of_bonding": 3, "is_polar": false, "nearest_neighbours_Å": {"Hf–Te": 2.76, "Ag–Te": 2.78, "Li–Te": 2.82}, "neighbours": {"Li": "4 Te at 2.82 Å [LiTe₄ tetrahedron]", "Ag": "4 Te at 2.78 Å and 2 Hf at 3.22 Å [AgTe₄ tetrahedron]", "Hf": "4 Te at 2.76 Å and 6 Ag at 3.22 Å [HfTe₄ tetrahedron]", "Te": "1 Hf at 2.76 Å, 3 Ag at 2.78 Å and 1 Li at 2.82 Å"}, "lowest_mixture_of_other_formulas": [{"formula": "Ag2Te", "space_group": "P2_1/c", "share_of_atoms": 0.5, "formation_energy_eV_per_atom": -0.081, "structure_is_from": "the Materials Project"}, {"formula": "HfTe2", "space_group": "P-3m1", "share_of_atoms": 0.333, "formation_energy_eV_per_atom": -0.981, "structure_is_from": "the Materials Project"}, {"formula": "Li2Te", "space_group": "Fm-3m", "share_of_atoms": 0.167, "formation_energy_eV_per_atom": -1.178, "structure_is_from": "the Materials Project"}], "energy_above_that_mixture_meV_per_atom": 37}, "notes_on_the_results": {"notes": ["Through its 4 Te, Li shares corners with 12 Ag and 4 Hf. Through its 4 Te, Ag shares edges with 2 Hf, and corners with 4 Li and 8 Ag (Ag–Te–Ag 110°). Through its 4 Te, Hf shares edges with 6 Ag, and corners with 4 Li.", "No moments survive from a start with parallel spins.", "The band gap is indirect, from R to X. The least direct gap lies at a point near k = (0.12, 0.12, 0). Here k is in the reciprocal axes of the conventional cell."], "on_the_method": {"known_error": "On compounds with a large volume per atom in our tests, it missed measured formation enthalpies by 0.06 eV per atom and volumes by 1.7% on average. Its competing phases and elements may have used any of our builds. Put on one zero, their energies agreed within 0.13 meV per atom in nine of ten, but about one magnetic run in fifty ended in another state."}}, "run_times": {"relaxation_and_ground_state": ["The learned potential PET-MAD, first guess at the structure, which DFT may not use (9 atoms): 11 s on 4 vCPUs (AMD EPYC).", "r²SCAN+rVV10 single point, 3 runs (9 atoms): from 6 s (32 k-points, spin-polarised) to 8 s (128 k-points) on 4 vCPUs (AMD EPYC), summing to 20 s.", "r²SCAN+rVV10 relaxation (9 atoms, 32 k-points, 5 steps): 9 s on 4 vCPUs (AMD EPYC).", "r²SCAN+rVV10 single point with band energies, 2 runs (9 atoms, 32 k-points): 6 s (bands at 19 k-points) and 7 s (bands at 15 k-points) on 4 vCPUs (AMD EPYC).", "r²SCAN+rVV10+SOC single point with band energies, 2 runs (9 atoms, 3×3×3 k-mesh): 11 s (bands at 9 k-points) and 12 s (with a search for the band edges over many further k-points) on 16 vCPUs (Intel Xeon).", "Together these used 9.7 vCPU-minutes."]}}